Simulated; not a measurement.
{"formula": "Sr2NiZn2", "space_group": "C2/m", "property": "plasma frequency and Fermi velocity", "method": {"name": "r²SCAN", "program": "The DFT code and BoltzTraP2 26.3.1", "known_error": "In our tests on 28 metals, its plasma frequencies missed the measured ones by 13% in the median and were mostly too high, most of all in the magnets Fe and FeSn, at 1.7 and 2.6 times the measured."}, "notes": ["BoltzTraP2 interpolated the bands from 1909 irreducible k-points. The sums over the Fermi surface are at 300 K, without spin–orbit coupling. The plasma frequency is Drude's, unscreened. All electrons are taken to have one mean free path λ, which isn't calculated. Correlations that make electrons heavier are left out."], "structure": {"cell": {"a": 11.568, "b": 4.209, "c": 11.557, "beta": 113.74}, "sites": [["Sr", "4i", 0.0942, 0, 0.3883], ["Sr", "4i", 0.2989, 0, 0.8651], ["Ni", "4i", 0.4298, 0, 0.1825], ["Zn", "4i", 0.0389, 0, 0.907], ["Zn", "4i", 0.3807, 0, 0.3666]], "relaxed_in": "r²SCAN", "starting_structure": "a calculated one from the Alexandria database"}, "values": {"plasma_frequency_eV": 3.19, "rms_fermi_velocity_1e5_m_per_s": 3.81, "resistivity_times_mean_free_path_1e-16_ohm_m2": 20.3, "lowest_plasma_frequency_eV": 2.62, "highest_plasma_frequency_eV": 3.62, "resistivity_times_mean_free_path_along_best_axis_1e-16_ohm_m2": 16.1, "resistivity_times_mean_free_path_along_worst_axis_1e-16_ohm_m2": 29.9}, "ground_state": {"method": "r²SCAN", "program": "dft", "energy_above_hull_meV_per_atom": 55, "magnetic_order": "none"}, "notes_on_the_results": {"notes": ["The plasma frequency is 3.62 eV at 7° from the normal to the ab plane, 3.25 along b and 2.62 at 7° from a, with a root mean square of 3.19. On their own k-mesh, these sums have 0.69 states per eV and atom at the Fermi level.", "The resistivity times λ is 16.1 × 10⁻¹⁶ Ω m² at 11° from c, 19.1 along b and 29.9 at 11° from the normal to the bc plane, with a harmonic mean of 20.3."]}, "run_times": {"this_property": ["r²SCAN single point with band energies, 8 runs (10 atoms, 200 k-points): from 12 s (bands at 82 k-points) to 60 s (bands at 954 k-points) on 16 vCPUs, summing to 3.6 min.", "BoltzTraP2, band interpolation and Boltzmann transport, 4 runs (10 atoms, 7 bands): from 4 s (82 irreducible k-points) to 15 s (1,909 irreducible k-points) on 4 vCPUs (AMD EPYC), summing to 28 s.", "Together these used 59 vCPU-minutes."]}}